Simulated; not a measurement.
{"formula": "InSbSe", "space_group": "Pm", "property": "effective masses", "method": {"name": "r²SCAN+rVV10 without spin–orbit coupling or phonons, as the bare bands' conductivity masses, averaged over each edge's carriers at 300 K", "program": "The DFT code and BoltzTraP2 26.3.1", "known_error": "In our tests against HSE06 with spin–orbit coupling, r²SCAN's mean masses were 8% off for the electrons of 12 semiconductors and 13% off for the holes of nine, which were mostly too light."}, "notes": ["The layers lie in the ab plane.", "A carrier's mass is the harmonic mean over directions.", "The distance to the next band is the least at one k-point, among the states within 0.1 eV of the edge.", "Spin–orbit coupling on its heavy atoms can change the masses markedly.", "Coordinates of k are in the reciprocal axes of the conventional cell.", "The remaining notes are on the crystal's structure and ground state.", "Without spin–orbit coupling, a narrow gap in r²SCAN+rVV10 of a compound of Sb, Te, Hg or Tl can be too wide as well as too narrow."], "values": {"electron_mass_mₑ": 0.36, "electron_masses_by_direction_mₑ": {"along b": 0.29, "at 23° from a": 0.3, "at 23° from the normal to the ab plane": 0.62}, "electron_mass_within_layers_mₑ": 0.31, "electron_density_of_states_mass_mₑ": 0.38, "effective_density_of_conduction_states_at_300_K_per_cm3": 6e+18, "conduction_bottom_at": "Γ", "distance_to_the_next_conduction_band_eV": 0.79, "hole_mass_mₑ": 0.72, "hole_masses_by_direction_mₑ": {"at 19° from c": 0.37, "along b": 0.93, "at 19° from the normal to the bc plane": 2.3}, "hole_mass_within_layers_mₑ": 0.88, "hole_density_of_states_mass_mₑ": 1.2, "effective_density_of_valence_states_at_300_K_per_cm3": 3.5e+19, "valence_top_at": "zone-boundary point k = (0.5, 0, 0)", "distance_to_the_next_valence_band_eV": 0.67}, "structure": {"cell": {"a": 6.799, "b": 4.073, "c": 7.56, "beta": 106.9}, "sites": [["In", "1a", 0, 0, 0], ["In", "1b", 0.4662, 0.5, 0.0224], ["Sb", "1a", 0.2001, 0, 0.3854], ["Sb", "1b", 0.4986, 0.5, 0.401], ["Se", "1a", 0.5966, 0, 0.8639], ["Se", "1b", 0.0806, 0.5, 0.8069]], "relaxed_in": "r²SCAN+rVV10", "starting_structure": "a calculated one from the Alexandria database"}, "ground_state": {"method": "r²SCAN+rVV10", "program": "dft", "energy_above_hull_meV_per_atom": 28, "magnetic_order": "none"}, "run_times": {"this_property": ["r²SCAN+rVV10 single point with band energies, 3 runs (6 atoms, 50 k-points): from 16 s (bands at 1 k-point) to 37 s (bands at 78 k-points) on 4 vCPUs (AMD EPYC), summing to 71 s.", "r²SCAN+rVV10 single point with band energies, 4 runs (6 atoms, 50 k-points): from 13 s (bands at 258 k-points) to 25 s (bands at 284 k-points) on 16 vCPUs (AMD EPYC), summing to 67 s.", "BoltzTraP2, band interpolation and Boltzmann transport (6 atoms, 2 bands, 594 irreducible k-points): 28 s on 4 vCPUs (AMD EPYC).", "Together these used 24 vCPU-minutes."]}}